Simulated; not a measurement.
{"formula": "ScPSe2S2", "space_group": "P-1", "property": "dielectric response", "method": {"name": "r²SCAN perturbation theory for the field, and r²SCAN+rVV10 finite displacements for the vibrations, at 0 K", "program": "dft", "known_error": "In our tests against measurements, in r²SCAN, electronic permittivities over 5, in transition metals' compounds, were typically 16% too high (12 crystals), and static ones under 20 in those compounds were 13% off (10, mostly measured at room temperature)."}, "notes": ["The indices and the reflectance, at normal incidence, hold well below the gap and above the vibrations, and the polarisability is by Clausius and Mossotti's relation. A single permittivity is a mean over directions, and the single index and the reflectance follow from the mean electronic permittivity. The principal indices are listed lowest first, and the birefringence is their spread.", "Tensors have x along a and y in the plane of a and b, and a Born tensor is that of the atom at its site's listed position, with a row for each direction of the field. An element's sites are numbered in the structure's order.", "The listed frequencies are harmonic, at Γ and transverse, with each degenerate set given once. Stability away from Γ wasn't calculated.", "The remaining notes are on the crystal's structure and ground state.", "The gap in r²SCAN+rVV10 is typically 20 to 30% too narrow, by our tests."], "caution": "The crystal's structure or ground state is in some doubt; see the notes after the results.", "structure": {"cell": {"a": 6.4, "b": 6.719, "c": 6.862, "alpha": 83.04, "beta": 89.08, "gamma": 79.59}, "sites": [["Sc", "2i", 0.2113, 0.187, 0.0672], ["P", "2i", 0.317, 0.7793, 0.81], ["Se", "2i", 0.0702, 0.0563, 0.736], ["Se", "2i", 0.1186, 0.5475, 0.7796], ["S", "2i", 0.4111, 0.7853, 0.0946], ["S", "2i", 0.422, 0.2499, 0.3587]], "relaxed_in": "r²SCAN+rVV10", "starting_structure": "a calculated one from the Open Quantum Materials Database"}, "values": {"static_permittivity": 9.23, "electronic_permittivity": 6.14, "ionic_permittivity": 3.09, "refractive_index": 2.48, "principal_refractive_indices": [2.153, 2.567, 2.682], "birefringence": 0.53, "reflectance_below_the_gap": 0.181, "electronic_polarisability_Å3_per_formula_unit": 21.7, "static_permittivity_tensor": [[12.2, 0.5, -0.24], [0.5, 10.3, 0.13], [-0.24, 0.13, 5.21]], "electronic_permittivity_tensor": [[7.17, 0.11, -0.13], [0.11, 6.6, 0.12], [-0.13, 0.12, 4.65]], "born_charges_e": [{"site": "Sc", "mean": 3.06, "tensor": [[4.17, 0.28, 0], [-0.1, 3.2, 0.06], [0.21, 0.37, 1.81]]}, {"site": "P", "mean": 2.42, "tensor": [[3.8, 0.11, -0.07], [0.47, 2.27, 0.44], [-0.33, 0.18, 1.2]]}, {"site": "Se1", "mean": -1.33, "tensor": [[-1.52, -0.18, -0.01], [0.04, -1.8, -0.2], [-0.07, -0.05, -0.66]]}, {"site": "Se2", "mean": -1.32, "tensor": [[-1.72, -0.27, 0.23], [-0.49, -1.8, 0.46], [0.17, 0.09, -0.44]]}, {"site": "S1", "mean": -1.4, "tensor": [[-2.03, 0.16, -0.17], [0.15, -1.23, -0.42], [-0.1, -0.35, -0.93]]}, {"site": "S2", "mean": -1.44, "tensor": [[-2.7, -0.1, 0.02], [-0.07, -0.64, -0.34], [0.13, -0.24, -0.98]]}], "infrared_active_frequencies_cm-1": [80, 98, 137, 153, 155, 192, 194, 206, 222, 274, 300, 338, 418, 521, 581], "permittivity_that_each_adds": [0.28, 0.13, 0.2, 0.03, 0.16, 0.03, 0.04, 0.51, 0.56, 0.42, 0.18, 0.12, 0.17, 0.14, 0.12], "other_optical_frequencies_cm-1": [77, 81, 101, 106, 122, 130, 147, 162, 176, 200, 222, 233, 257, 295, 332, 426, 526, 583], "highest_polar_longitudinal_frequency_cm-1": 599}, "ground_state": {"method": "r²SCAN+rVV10", "program": "dft", "energy_above_hull_meV_per_atom": 10, "magnetic_order": "none"}, "notes_on_the_results": {"notes": ["Light that passes straight through the layers has indices of 2.564 and 2.681, which differ by 0.117.", "For a field straight across the layers the static permittivity is 5.21. Of the 3.09 that the ions add to the mean permittivity, 0.56 comes from the vibration at 222 cm⁻¹ (kinetic energy 48% Sc, 41% S and 11% Se), 0.51 from that at 206 cm⁻¹ (60% Sc, 17% Se and 17% S) and 0.42 from that at 274 cm⁻¹ (70% S, 18% Sc and 10% Se). The lowest vibration that adds 0.1 or more is at 80 cm⁻¹ (70% Se and 25% S), and adds 0.28. The polar vibrations' mean frequency, weighted by what each adds and taken over inverse squares, is 166 cm⁻¹.", "The lowest optical vibration's kinetic energy is 79% Se, and the highest one's 59% P and 40% S.", "The structure's symmetry forbids piezoelectricity.", "The remaining notes are on the crystal's structure and ground state.", "Another structure of this formula, one from OQMD in space group P-1 too but with its atoms arranged differently, lies 6 meV per atom below the crystal."]}, "run_times": {"this_property": ["r²SCAN+rVV10 finite-difference Γ-point phonons with their ground state (12 atoms, 60 k-points): 2.1 min on 16 vCPUs (AMD EPYC).", "r²SCAN DFPT permittivity and Born charges with their ground state (12 atoms, 60 k-points, further k-points of its own for the field's response): 59 s on 16 vCPUs (AMD EPYC).", "Together these used 50 vCPU-minutes."]}}